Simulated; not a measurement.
{"formula": "Y2Ni3PtGa4", "space_group": "P-4m2", "property": "optical response and colour of a metal", "method": {"name": "r²SCAN", "program": "dft", "known_error": "In our tests on 21 metals, its reflectance near 633 nm missed the measured one by 4 percentage points in the median, but by 19 to 28 in copper, TiN and AuAl₂, and in an earlier test by 38 in VN."}, "notes": ["The spectrum is that of independent particles, without local fields or spin–orbit coupling. The free electrons' damping isn't calculated, but taken as 0.1 eV. The transitions between bands are smeared by 0.1 eV, and their lifetimes, which would smooth peaks and dips, are left out.", "A reflectance is a flat surface's at normal incidence, and the colour is that of its mirror reflection in daylight. They and ε are means over polarisations. The film is free-standing and has that mean ε, and the sunlight is AM1.5G. The sphere is far smaller than the wavelength, and a value for a range is a mean over photon energy.", "The lowest plasmon is taken as the first energy at which ε₁ rises through zero with an ε₂ under 2, or under 5 if that zero is sharp. The strongest peak of energy loss can lie far higher. Over 8 eV ε₁ often grazes zero, so the plasmon can be many eV wide, and another zero could have counted. Its energy hasn't been tested against measurement."], "structure": {"cell": {"a": 4.003, "c": 10.255}, "sites": [["Y", "2g", 0, 0.5, 0.2615], ["Ni", "1a", 0, 0, 0], ["Ni", "2g", 0, 0.5, 0.6312], ["Pt", "1b", 0.5, 0.5, 0], ["Ga", "1c", 0.5, 0.5, 0.5], ["Ga", "1d", 0, 0, 0.5], ["Ga", "2g", 0, 0.5, 0.8585]], "relaxed_in": "r²SCAN", "starting_structure": "a calculated one from the Alexandria database"}, "values": {"unscreened_plasma_energy_of_free_electrons_eV": 4.34, "least_unscreened_plasma_energy_over_polarisations_eV": 3.13, "polarisation_of_plasmon_and_onset": "across c", "lowest_plasmon_eV": 14.5, "interband_onset_eV": null, "reflectance_percent": {"450 nm": 51, "550 nm": 52, "633 nm": 56, "650 nm": 58}, "permittivity_at_633_nm": {"ε1": -5.0, "ε2": 13}, "interband_ε2": {"0.5 eV": 95, "0.75 eV": 61, "1 eV": 39, "1.25 eV": 24, "1.5 eV": 17, "2 eV": 13, "3 eV": 9.2, "5 eV": 7.4}, "plasmonic_quality_−ε1/ε2_at_633_nm": 0.37, "colour_CIELAB": {"L*": 78, "a*": 2, "b*": 1, "C*": 2}, "sunlight_absorbed_by_an_opaque_piece_percent": 37, "daylight_through_a_10_nm_film_percent": 31, "width_of_hyperbolic_range_eV": 0.0, "absorption_of_a_small_sphere_in_water_um2_per_um3": {"400 to 700 nm": 22, "700 to 1350 nm": 5.4}, "mean_interband_ε2_from_800_to_2500_nm": 43}, "ground_state": {"method": "r²SCAN", "program": "dft", "energy_above_hull_meV_per_atom": 35, "magnetic_order": "none"}, "notes_on_the_results": {"notes": ["The free electrons' plasma energy is 4.34 eV (4.8 across c and 3.1 along c). The plasmon is given for light polarised across c, where the crystal conducts best. That polarisation's ε₁ first rises through zero at 4.01 eV, but with an ε₂ of 7.1 that is too damped to count as a plasmon. The lowest zero that is sharp, or has little loss, is the plasmon at 14.50 eV.", "For light polarised across c, the ε₂ of the transitions between bands is already over 1 at 0.3 eV, the lowest energy that is looked at, so no onset is given. A clear window, in which it stays under 1 just above the plasmon, is looked for only where the plasmon lies under 5 eV.", "At 633 nm, depending on the polarisation, it reflects 55% across c and 59% along c, a contrast of 4 points.", "The absorption of a small sphere of it in water has no strong, clear peak between 0.5 and 5 eV, but rises to 58 μm² per μm³ by 5 eV. The sphere's plasmon needs ε₁ near −3.5 and a small ε₂.", "From 3.14 eV to 4.01 eV, ε₁ is negative for one polarisation and positive for another, and that is the widest of several such stretches. But to count as hyperbolic it has to be larger in size than ε₂ in both, and no such range is 0.05 eV wide. Within that stretch it comes nearest at 3.71 eV, where ε is −0.73 + 7.3i across c and 0.80 + 7.6i along c."]}, "run_times": {"this_property": ["r²SCAN single point with independent-particle optics (10 atoms, 384 k-points, 192-point k-mesh for the optics, 156 bands, k·p interpolation between the k-points): 1.9 min on 4 vCPUs (AMD EPYC)."]}}